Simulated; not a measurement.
{"formula": "SrVSiO5", "space_group": "C2/c", "property": "lattice thermal conductivity", "of": {"temperature_K": 300}, "method": {"name": "harmonic phonons by finite displacements in r²SCAN+U", "program": "Our DFT code for the forces and phonopy 4.13 for the interpolation, with our own scripts for the force constants and sums", "known_error": "In our tests of r²SCAN, 11 of 136 crystals with a measured structure had an imaginary mode, and in 7 crystals whose lowest mode was at 20i to 73i cm⁻¹, VASP's lay within 9 cm⁻¹ of it."}, "notes": ["The remaining notes are on the crystal's structure and ground state.", "r²SCAN+U can choose the wrong magnetic order, or give one to a crystal that really has none.", "A U can give moments to a compound with one d electron that really has none, as it does the metal SrVO₃, and VO₂, whose ions really pair."], "caution": "Some of these results are doubtful; see the notes after them.", "structure": {"cell": {"a": 6.655, "b": 8.904, "c": 6.986, "beta": 113.24}, "sites": [["Sr", "4e", 0, 0.3337, 0.25], ["V", "4a", 0, 0, 0], ["Si", "4e", 0, 0.6873, 0.25], ["O", "4e", 0, 0.0552, 0.25], ["O", "8f", 0.0948, 0.2073, 0.6118], ["O", "8f", 0.1893, 0.4249, 0.9057]], "relaxed_in": "r²SCAN+U (U = 1 eV on V)", "starting_structure": "a calculated one from the Alexandria database"}, "values": {"conductivity_W_per_m_K": null}, "ground_state": {"method": "r²SCAN+U", "program": "our DFT code", "energy_above_hull_meV_per_atom": 11, "magnetic_order": "antiferromagnetic"}, "notes_on_the_results": {"notes": ["No conductivity was calculated, since the Boltzmann equation needs every phonon to be real.", "There are imaginary modes at 3 of the 6 wavevectors that were calculated. The lowest calculated mode is 223i cm⁻¹ at Γ. It has 68% of its kinetic energy on V and 28% on O, and moves the atoms mostly along c. V moves furthest. So the crystal would distort at 0 K, unless zero-point motion prevents it. Heat can make such a structure stable, which harmonic phonons can't show."]}, "run_times": {"this_property": ["Our DFT code, r²SCAN+U single point, 123 runs (spin-polarised): from 58 s (32 atoms, 168 k-points) to 5.5 min (64 atoms, 84 k-points) on 16 vCPUs (AMD EPYC), summing to 6.9 h.", "Our DFT code, PBEsol+U single point, 2 runs (32 atoms, 24 k-points, spin-polarised): 22 to 25 s each on 4 vCPUs (AMD EPYC).", "Our DFT code, PBEsol+U single point, 2 runs (32 atoms, spin-polarised): 26 s (120 k-points) and 33 s (128 k-points) on 16 vCPUs (AMD EPYC).", "Our DFT code, PBEsol+U search for the lowest filling of the orbitals (32 atoms, 8 k-points, spin-polarised, light settings): 2.8 min on 4 vCPUs (AMD EPYC).", "Our DFT code, PBEsol+U relaxation (32 atoms, 48 k-points, spin-polarised, 5 steps): 22 s on 16 vCPUs (AMD EPYC).", "Our DFT code, PBEsol+U single point with band energies, 3 runs (32 atoms, 120 k-points, spin-polarised): from 25 s (bands at 11 k-points) to 57 s (bands at 136 k-points) on 16 vCPUs (AMD EPYC), summing to 1.8 min.", "Our DFT code, PBEsol+U DFPT permittivity and Born charges with their ground state (32 atoms, 60 k-points, further k-points of its own for the field's response, spin-polarised): 2.5 min on 16 vCPUs (AMD EPYC).", "phonopy, phonon spectrum and thermal properties from given force constants (16 atoms): 5 s on 4 vCPUs (AMD EPYC).", "phonopy, phonon density of states from given force constants (16 atoms): 3 s on 4 vCPUs (AMD EPYC).", "Together these used 113 vCPU-hours."]}}